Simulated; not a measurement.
{"formula": "Ti6Ir7Ga16", "space_group": "Fm-3m", "property": "core-level shift in X-ray photoemission", "of": {"line": "Ti 2p", "reference": "titanium, in space group 194"}, "method": {"name": "r²SCAN without spin–orbit coupling, with a core electron lifted to the Fermi level on one atom in a supercell of 29 atoms, and the valence electrons relaxed (ΔSCF). Our own script subtracts the reference crystal's result", "program": "VASP 6.6.1", "known_error": "In our tests on 43 lines of metals it missed the measured shifts by 0.3 eV on average, and Pd's and Pt's in intermetallics were about 0.6 too high."}, "notes": ["A positive shift is a higher binding energy than the reference's. The initial-state part is from the level's depth in the ground state, and the screening part is positive where the hole is screened less well than in the reference. Satellites, vibrations and surfaces are left out.", "The level's depth is from the crystal's own cell, and the screening part from two runs of the supercell with the same settings, with the hole and without. There the hole's atom is a species of its own, and the others may have softer PAW files.", "The reference was calculated at its measured structure."], "structure": {"cell": {"a": 12.125}, "sites": [["Ti", "24e", 0.3164, 0, 0], ["Ir", "4a", 0, 0, 0], ["Ir", "24d", 0, 0.25, 0.25], ["Ga", "32f", 0.1224, 0.1224, 0.1224], ["Ga", "32f", 0.3491, 0.3491, 0.3491]], "relaxed_in": "r²SCAN", "starting_structure": "a calculated one from the Materials Project"}, "values": {"binding_energy_from_the_fermi_level_eV": 453.99, "binding_energy_shift_eV": 0.19, "initial_state_part_eV": 0.3, "screening_part_eV": -0.11, "counted_from": "the Fermi level", "reference_counted_from": "the Fermi level"}, "ground_state": {"method": "r²SCAN", "program": "our DFT code", "energy_above_hull_meV_per_atom": 74, "magnetic_order": "none"}, "run_times": {"this_property": ["VASP, r²SCAN ground state with its core levels, 2 runs: 37 s (2 atoms, 6,776 k-points) and 32 min (29 atoms, 6×6×6 k-mesh) on 16 vCPUs (AMD EPYC).", "VASP, r²SCAN ΔSCF core-level binding energy from a ground state and a core-hole run, 2 runs (4×4×4 k-mesh): 8.3 min (36 atoms) and 8.4 min (29 atoms) on 16 vCPUs (AMD EPYC).", "Together these used 13 vCPU-hours.", "Its runs, timed or not, include those on its reference."]}}